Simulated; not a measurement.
{"formula": "Fe3Pt2", "space_group": "I4/mmm", "property": "electric field gradients and quadrupole couplings", "method": {"name": "r²SCAN", "program": "dft", "known_error": "These runs use the DFT code's usual PAW data, as the ground state did."}, "notes": ["The gradients are for atoms at rest. Vzz is the tensor's principal value of largest size. A site's number counts its element's sites in the structure's order.", "Spin–orbit coupling is left out, which can move the gradients at and beside Pt. In our tests it moved some heavy elements' by next to nothing, and Bi's in Bi₂Se₃ by over half.", "We haven't compared a gradient at Pt with measurement, so the known error doesn't cover it.", "The gradients are those of the magnetic state, whose order, uneven filling of the orbitals or slight distortion can give a site a gradient or an asymmetry that the structure's symmetry forbids. Where it makes a site's atoms differ, the largest is given.", "The remaining notes are on the crystal's structure and ground state.", "r²SCAN puts the magnetic metals Cr, Fe and Co too low in energy beside many of their compounds, so one that has been made can seem unstable, most of all where that element is among its competing phases.", "r²SCAN can give a metal moments that are too large, or that the real one lacks, and can choose the wrong order."], "caution": "Some of these results are doubtful; see the notes after them.", "values": {"sites": {"Fe1": {"Vzz_1e21_V_per_m2": 3.26, "asymmetry": 0.0}, "Fe2": {"Vzz_1e21_V_per_m2": -0.75, "asymmetry": 0.0}, "Pt": {"Vzz_1e21_V_per_m2": 7.09, "asymmetry": 0.0, "Vzz_axis": "along c"}}}, "structure": {"cell": {"a": 2.747, "c": 18.068}, "sites": [["Fe", "2a", 0, 0, 0], ["Fe", "4e", 0, 0, 0.2039], ["Pt", "4e", 0, 0, 0.3954]], "relaxed_in": "r²SCAN", "starting_structure": "a calculated one from the Alexandria database"}, "ground_state": {"method": "r²SCAN", "program": "dft", "energy_above_hull_meV_per_atom": 26, "magnetic_order": "ferromagnetic"}, "notes_on_the_results": {"notes": ["By Löwdin's projections in the DFT code, Pt's d orbitals hold 9.06 electrons, and dxy + dx²−y² − (dxz + dyz)/2 − dz² is −0.05, with z along the axis of Vzz. These counts move charge from anions to cations, so they compare only between sites with like neighbours, and to about 0.03 electron. A positive imbalance makes Vzz more positive, but uneven p orbitals, which aren't counted, often outweigh it.", "The gradient at Pt is what is left of large parts that cancel.", "At Fe1 and Fe2, a coarser mesh of k-points may change the gradient by up to a quarter, or by 0.04 × 10²¹ V/m² where it is small.", "The remaining notes are on the crystal's structure and ground state.", "Another structure of this formula, one built by analogy with a form of Fe₃Ni₂, in space group P4/mmm, lies 10 meV per atom below the crystal."]}, "run_times": {"this_property": ["r²SCAN single point with electric field gradients (5 atoms, 6,125 k-points, spin-polarised): 2.9 min on 4 vCPUs (Intel Xeon).", "r²SCAN single point with electric field gradients on a coarser k-mesh as a check (5 atoms, 3,125 k-points, spin-polarised): 90 s on 4 vCPUs (Intel Xeon).", "r²SCAN single point (5 atoms, 1,323 k-points, spin-polarised): 56 s on 4 vCPUs (AMD EPYC).", "Together these used 21 vCPU-minutes."]}}